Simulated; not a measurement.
{"formula": "Zr3V4Fe2", "space_group": "P-1", "property": "orbital make-up of the electronic states", "method": {"name": "r²SCAN, with Löwdin's projections of the states", "program": "our DFT code", "known_error": "In our tests on 61 crystals, our DFT code and VASP agreed within 0.05 eV on a centre and 1 point on a share nine times in ten, but another choice of orbitals often changes a share by 10 to 60% of itself, and typically moves a centre by 0.1 eV, or by 0.3 for an early metal's d and 0.7 for a metal's p."}, "notes": ["Our DFT code projects the states on free atoms' orbitals, made orthogonal by Löwdin's method, and our own script averages over energy, so counts and shares are approximate.", "A shell's centre is the mean energy of the middle 80% of its filled states, over all its element's atoms, and its marks are the means around their 10% and 90% points. Its count includes its share of the bonds, so a formally empty shell has one too.", "Energies are from the Fermi level, and states are counted down to −12 eV, or −17 for Zr 4d and V 3d. A shell may have gaps between its marks, so its centre is a mean and needn't be a level. Weight in a distant band can pull a mark far out, and the centre too.", "Densities of states are of both spins, and are converged to about 5%, except beside narrow peaks and in dips. Those at the Fermi level are averaged over about 0.1 eV, so beside a steep edge they take in its tail.", "The rest of the states lies in shells that aren't named, such as most elements' outer s, or in no orbital, as between the atoms. Most metals' empty p shells aren't projected on, so their neighbours' counts and shares take in part of that weight.", "The remaining notes are on the crystal's structure and ground state.", "r²SCAN puts the magnetic metals Cr, Fe and Co too low in energy beside many of their compounds, so one that has been made can seem unstable, most of all where that element is among its competing phases.", "r²SCAN can give a metal moments that are too large, or that the real one lacks, and can choose the wrong order."], "structure": {"cell": {"a": 5.081, "b": 5.1, "c": 12.701, "alpha": 89.01, "beta": 88.48, "gamma": 61.15}, "sites": [["Zr", "2i", 0.0029, 0.4949, 0.1232], ["Zr", "2i", 0.3324, 0.8336, 0.5424], ["Zr", "2i", 0.3336, 0.8388, 0.7929], ["V", "1a", 0, 0, 0], ["V", "1g", 0, 0.5, 0.5], ["V", "2i", 0.1685, 0.1633, 0.3324], ["V", "2i", 0.3316, 0.3372, 0.6675], ["V", "2i", 0.3357, 0.8265, 0.1657], ["Fe", "1d", 0.5, 0, 0], ["Fe", "1e", 0.5, 0.5, 0], ["Fe", "2i", 0.1674, 0.6637, 0.3323]], "relaxed_in": "r²SCAN", "starting_structure": "a calculated one from the Materials Project"}, "values": {"filled_shells": {"Zr 4d": {"electrons_per_atom": 3.2, "centre_eV": -1.58, "lower_mark_eV": -3.5, "upper_mark_eV": -0.4}, "V 3d": {"electrons_per_atom": 3.9, "centre_eV": -1.44, "lower_mark_eV": -3.1, "upper_mark_eV": -0.4}, "Fe 3d": {"electrons_per_atom": 6.8, "centre_eV": -2.37, "lower_mark_eV": -3.6, "upper_mark_eV": -0.9}}, "states_at_the_fermi_level_per_eV_per_atom": 0.79, "mean_states_per_eV_per_atom_in_ranges_from_the_fermi_level": {"−1.5 to 0 eV": 1.55, "−0.3 to 0 eV": 0.9, "0 to 0.3 eV": 0.73, "0 to 1.5 eV": 1.15}, "shares_at_the_fermi_level_percent": {"V 3d": 50, "Zr 4d": 23, "Fe 3d": 12, "the rest": 15}, "states_at_the_fermi_level_per_eV_per_atom_of_its_element": {"Zr 4d": 0.56, "V 3d": 0.89, "Fe 3d": 0.43}}, "ground_state": {"method": "r²SCAN", "program": "our DFT code", "energy_above_hull_meV_per_atom": 1, "magnetic_order": "ferrimagnetic"}, "notes_on_the_results": {"notes": ["Within 1.5 eV of the Fermi level the density of states, per eV and atom and averaged over about 0.1 eV, is highest (1.96) at −1.10 eV. It stays above half of that from −1.78 to −0.28 eV, which reaches beyond those 1.5 eV. Within 1.5 eV of the Fermi level it is lowest (0.70) at +0.25 eV."]}, "run_times": {"this_property": ["Our DFT code, r²SCAN single point with density of states, 2 runs (18 atoms, 1,350-point k-mesh for the density of states, spin-polarised): 8.3 min (192 k-points) and 18 min (720 k-points) on 16 vCPUs (AMD EPYC)."]}}